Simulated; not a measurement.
{"formula": "MnFe2AuN", "space_group": "P4/mmm", "property": "plasma frequency and Fermi velocity", "method": {"name": "r²SCAN", "program": "The DFT code and BoltzTraP2 26.3.1", "known_error": "In our tests on 28 metals, its plasma frequencies missed the measured ones by 13% in the median and were mostly too high, most of all in the magnets Fe and FeSn, at 1.7 and 2.6 times the measured."}, "notes": ["BoltzTraP2 interpolated the bands from 294 irreducible k-points. The sums over the Fermi surface are at 300 K, without spin–orbit coupling. The plasma frequency is Drude's, unscreened. All electrons are taken to have one mean free path λ, which isn't calculated. Correlations that make electrons heavier are left out.", "These are the figures of the magnetic order that is given, and can change much with that order.", "The remaining notes are on the crystal's structure and ground state.", "r²SCAN can give a metal moments that are too large, or that the real one lacks, and can choose the wrong order."], "values": {"plasma_frequency_eV": 3.13, "rms_fermi_velocity_1e5_m_per_s": 3.87, "resistivity_times_mean_free_path_1e-16_ohm_m2": 23.8, "lowest_plasma_frequency_eV": 3.07, "highest_plasma_frequency_eV": 3.25, "resistivity_times_mean_free_path_along_best_axis_1e-16_ohm_m2": 23.4, "resistivity_times_mean_free_path_along_worst_axis_1e-16_ohm_m2": 24.6, "spin_polarisation_of_current_percent": 50}, "structure": {"cell": {"a": 3.85, "c": 4.076}, "sites": [["Mn", "1a", 0, 0, 0], ["Fe", "2e", 0, 0.5, 0.5], ["Au", "1c", 0.5, 0.5, 0], ["N", "1b", 0, 0, 0.5]], "relaxed_in": "r²SCAN", "starting_structure": "a calculated one from the Open Quantum Materials Database"}, "ground_state": {"method": "r²SCAN", "program": "dft", "energy_above_hull_meV_per_atom": 34, "magnetic_order": "ferromagnetic"}, "notes_on_the_results": {"notes": ["The plasma frequency is 3.07 eV in the ab plane and 3.25 along c, with a root mean square of 3.13.", "The resistivity times λ is 23.4 × 10⁻¹⁶ Ω m² in the ab plane and 24.6 along c, with a harmonic mean of 23.8.", "The mean plasma frequency is 2.71 eV for the majority spin and 1.57 eV for the minority spin, which add in squares. In these sums the two spins have 0.09 and 0.21 states per eV and atom, with root-mean-square velocities of 6.22 and 2.31 × 10⁵ m/s. With one relaxation time, the current's spin polarisation is 50%, in favour of the majority spin."]}, "run_times": {"this_property": ["r²SCAN single point with band energies (5 atoms, 1,458 k-points, bands at 128 k-points, spin-polarised): 21 s on 4 vCPUs (AMD EPYC).", "r²SCAN single point with band energies, 2 runs (5 atoms, 1,458 k-points, spin-polarised): 11 s (bands at 294 k-points) and 11 s (bands at 320 k-points) on 16 vCPUs (AMD EPYC).", "BoltzTraP2, band interpolation and Boltzmann transport, 2 runs (5 atoms, 6 bands): 12 s (128 irreducible k-points) and 14 s (294 irreducible k-points) on 4 vCPUs (AMD EPYC).", "Together these used 9.0 vCPU-minutes."]}}